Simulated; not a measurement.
{"formula": "CsHf2(PO4)3", "space_group": "R-3c", "property": "Bader charges", "method": {"name": "r²SCAN, with Bader's analysis of the density", "program": "our DFT code", "known_error": "In our tests on over 100 crystals, our DFT code's and VASP's mean charges of an element differed by 0.01 e in the median, and by about 0.3 e at most, in perchlorates, where our DFT code's match a calculation with all the electrons."}, "notes": ["A Bader charge is not an oxidation state: in a salt it's usually smaller, and in an alloy it also counts how the atoms share the space.", "Our own script averages the atoms' charges, and gives any maximum of the density on a bond between two like atoms of a non-metal or metalloid to those atoms.", "The values leave out spin–orbit coupling.", "The remaining notes are on the crystal's structure and ground state.", "The gap in r²SCAN is typically 20 to 30% too narrow, by our tests."], "values": {"mean_charges_e": {"Cs": 0.91, "Hf": 2.86, "P": 3.91, "O": -1.53}, "mean_basin_volumes_Å3": {"Cs": 33.8, "Hf": 10.0, "P": 2.7, "O": 16.5}}, "structure": {"cell": {"a": 8.573, "c": 24.964}, "sites": [["Cs", "6b", 0, 0, 0], ["Hf", "12c", 0, 0, 0.1532], ["P", "18e", 0.2823, 0, 0.25], ["O", "36f", 0.0261, 0.2044, 0.8963], ["O", "36f", 0.0682, 0.2177, 0.203]], "relaxed_in": "r²SCAN", "starting_structure": "a calculated one from the Materials Cloud three-dimensional crystals database, as copied in the data set Massive Atomic Diversity"}, "ground_state": {"method": "r²SCAN", "program": "our DFT code", "energy_above_hull_meV_per_atom": 0, "magnetic_order": "none"}, "notes_on_the_results": {"notes": ["The basins leave out 2% of the cell, where the density is under 0.001 electrons per bohr³."]}, "run_times": {"this_property": ["Our DFT code, r²SCAN single point with Bader charges (36 atoms, 108 k-points): 25 s on 16 vCPUs (AMD EPYC)."]}}